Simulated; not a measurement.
{"reaction": "Hf(MeCp)2Me(OMe) → Hf(MeCp)2(OMe) + Me", "what": "Loss of Me from methoxo(methyl)bis(methylcyclopentadienyl)hafnium as a radical, in the gas", "ligands": {"MeCp": "methylcyclopentadienyl", "Me": "methyl", "OMe": "methoxo"}, "about": "Each species is calculated as one uncharged molecule in vacuum, in its lowest form found, whatever its form in a real solid, liquid or vapour. Molecules are chosen to fill series, and some have never been made.", "method": {"program": "The DFT code, in Gaussian basis sets, with all electrons and scalar relativity (X2C).", "structures": "Shapes, conformers and spins were searched with the learned potential OrbMol-v2. The lowest few of each spin were then relaxed in PBE0-D3(BJ), which also gave the harmonic vibrations. That used x2c-TZVPPall on C and H, and the energies' basis on other atoms.", "energies": "Single points on those structures, each with a search for lower electronic states, in x2c-TZVPPall (quadruple zeta from K on) with added diffuse functions, and with no counterpoise correction. Open shells are unrestricted, and so is a singlet where that lowers it. Each species has the spin that is lowest in ωB97M-V, which is the main method. ωB97M(2) is a double hybrid. Its second-order term can fail badly for a partly filled d shell, above all in the first row.", "thermal_terms": "An ideal gas at 1 bar, of rigid rotors with PBE0-D3(BJ)'s unscaled harmonic vibrations. The entropy of modes under about 100 cm⁻¹ is damped by Grimme's formula. Only one conformer counts, so entropies and free energies of floppy molecules are rough. All the methods share these terms, and the spin–orbit shift.", "charges_and_bond_orders": "Intrinsic charges and spin populations come from the DFT code's own form of intrinsic atomic orbitals, and bond orders are Wiberg–Mayer indices in similar orbitals.", "spin_orbit_coupling": "Its shift is that of self-consistent two-component PBE0, in a triple-zeta basis with spin–orbit core potentials on heavy atoms. A light degenerate radical has its first-order lowering instead, and a free F, Cl or Br atom has its hydride's shift plus that lowering (an atom's from the DFT code's built-in PBE atom)."}, "check_against_measurements": "This reaction counts as unchecked, as the check had too few cases like it. On 30 measured transition metals' bond enthalpies (nearly all to F, Cl or methyl, and none of them to Zr or Hf), ωB97M-V is off by a mean of 18 kJ/mol (4.8%), and passes the marks that were set beforehand.", "check_of_the_search": "Of 139 random reactions that were searched again, with 2.5 times the effort and other random starts, 0 of 263 species and 2 of 32 saddles came out over 4 kJ/mol lower. The largest fall in a barrier was 41 kJ/mol (13%). The reaction enthalpies moved by a mean of 0.1 kJ/mol (0.04%). That leaves out 1 whose repeat hadn't ended.", "products_less_reactants": {"enthalpy_at_298_K_kJ_per_mol": {"ωB97M-V": 280.3, "PBE0-D3(BJ)": 263.6, "r²SCAN-D4": 252.0, "ωB97M(2)": 280.6}, "agreement": "The 4 values agree on its sign. They span 29 kJ/mol, or 10% of ωB97M-V's.", "its_parts_kJ_per_mol": {"ωB97M-V electronic energy": 292.9, "spin–orbit shift": 0.1, "PBE0-D3(BJ) zero-point energy": -17.8, "heating to 298 K": 5.1}, "PBE0-D3(BJ)_entropy_at_298_K_J_per_mol_K": 170, "ωB97M-V_Gibbs_energy_at_1_bar_kJ_per_mol": {"298 K": 230, "500 K": 196, "700 K": 163}, "D3(BJ)_dispersion's_part_of_PBE0's_value_kJ_per_mol": 17.2}, "the_broken_bond_in_PBE0-D3(BJ)": {"ligand": "Me", "distances_Å": {"Hf–C": 2.26}, "bond_order": 0.82, "relaxed_force_constant_N_per_m": 170, "ligand's_intrinsic_charge_e": -0.39, "ligand's_Bader_charge_e": -0.57, "electronic_energy_to_part_the_unrelaxed_fragments_kJ_per_mol": 345, "their_relaxation_afterwards_kJ_per_mol": {"the rest": -28, "the ligand": -40}}, "ceilings_on_the_rate": {"method": "A rough ceiling, as no path was searched: the equilibrium constant, times the rate at which the two products would rejoin if every collision of hard spheres 5 Å across did so, and at most kT/h. A barrier to rejoining, a change of spin or the need to line up makes the real rate lower, perhaps by powers of ten. It's the forward rate alone, in the high-pressure limit, so a small molecule at a reactor's pressure can be far slower, and a surface far faster. The rates aren't checked against measurements, and an error of 10 kJ/mol changes one 8-fold at 300 °C. The methods share their entropies, whose error can be tenfold too, and isn't in the spread.", "200 °C": {"log10_of_the_rate_per_s": {"ωB97M-V": -12.1, "PBE0-D3(BJ)": -10.3, "r²SCAN-D4": -9.0, "ωB97M(2)": -12.1}, "spread_across_methods_in_powers_of_ten": 3.2, "in_ωB97M-V": {"set_by": "the products' parting", "ΔH_kJ_per_mol": 280, "log10_of_the_prefactor_of_exp(−ΔH/RT)_per_s": 18.8}}, "300 °C": {"log10_of_the_rate_per_s": {"ωB97M-V": -6.8, "PBE0-D3(BJ)": -5.3, "r²SCAN-D4": -4.2, "ωB97M(2)": -6.8}, "spread_across_methods_in_powers_of_ten": 2.6, "in_ωB97M-V": {"set_by": "the products' parting", "ΔH_kJ_per_mol": 279, "log10_of_the_prefactor_of_exp(−ΔH/RT)_per_s": 18.7}}, "400 °C": {"log10_of_the_rate_per_s": {"ωB97M-V": -3.1, "PBE0-D3(BJ)": -1.8, "r²SCAN-D4": -0.9, "ωB97M(2)": -3.1}, "spread_across_methods_in_powers_of_ten": 2.2, "in_ωB97M-V": {"set_by": "the products' parting", "ΔH_kJ_per_mol": 279, "log10_of_the_prefactor_of_exp(−ΔH/RT)_per_s": 18.6}}}, "species": [{"species": "Hf(MeCp)2Me(OMe)", "name": "methoxo(methyl)bis(methylcyclopentadienyl)hafnium", "formula": "C14H20HfO", "spin": "singlet", "starts_relaxed": {"by the learned potential": 32, "by DFT, until clearly higher": 2}, "in_PBE0-D3(BJ)": {"bonds_to_the_centre": [{"ligand": "MeCp", "count": 1, "binds": "by 5 of its 5 possible donor atoms", "distances_Å": {"Hf–C": [2.508, 2.51, 2.52, 2.522, 2.525]}, "sum_of_those_bonds'_orders": 1.16, "ligand's_intrinsic_charge_e": -0.29}, {"ligand": "MeCp", "count": 1, "binds": "by 5 of its 5 possible donor atoms", "distances_Å": {"Hf–C": [2.5, 2.523, 2.529, 2.535, 2.554]}, "sum_of_those_bonds'_orders": 1.14, "ligand's_intrinsic_charge_e": -0.3}, {"ligand": "Me", "count": 1, "distances_Å": {"Hf–C": 2.26}, "bond_order": 0.82, "relaxed_force_constant_N_per_m": 170, "ligand's_intrinsic_charge_e": -0.39}, {"ligand": "OMe", "count": 1, "distances_Å": {"Hf–O": 1.934}, "bond_order": 0.99, "relaxed_force_constant_N_per_m": 313, "ligand's_intrinsic_charge_e": -0.36}], "angles_degrees": {"C–Hf–MeCp": [104, 105], "C–Hf–O": [97], "MeCp–Hf–MeCp": [130], "MeCp–Hf–O": [107, 109]}, "centre's_charge_e": {"intrinsic": 1.33, "Bader": 2.29}, "dipole_moment_D": 2.04, "highest_filled_level_eV": -6.29, "orbital_gap_eV": 6.01, "zero_point_energy_kJ_per_mol": 790.4, "entropy_at_298_K_J_per_mol_K": 582, "strongest_harmonic_infrared_bands_[cm⁻¹,km/mol]": [[811, 141], [822, 84], [1224, 367], [2979, 123], [3051, 102]], "atoms_Å": "Hf 0.000 0.000 0.000; C 2.431 -0.615 0.109; C 1.762 -1.563 0.911; C 1.928 -1.745 2.382; C 0.950 -2.336 0.046; C 1.121 -1.867 -1.270; C 2.034 -0.794 -1.234; H 3.131 0.123 0.471; H 0.998 -2.056 2.857; H 2.259 -0.822 2.861; H 2.678 -2.512 2.593; H 0.292 -3.135 0.352; H 0.623 -2.244 -2.148; H 2.366 -0.215 -2.081; C 0.967 2.083 0.989; C -0.403 2.140 1.335; C -0.972 2.070 2.710; C -1.127 2.266 0.137; C -0.213 2.337 -0.942; C 1.083 2.240 -0.415; H 1.783 1.994 1.690; H -0.298 1.550 3.392; H -1.924 1.540 2.711; H -1.139 3.074 3.108; H -2.204 2.282 0.055; H -0.473 2.430 -1.985; H 2.003 2.256 -0.978; C -1.355 -0.337 -1.777; H -1.679 -1.383 -1.809; H -0.898 -0.114 -2.747; H -2.256 0.278 -1.695; C -1.746 -1.641 2.180; O -1.209 -0.683 1.346; H -1.254 -2.616 2.062; H -2.812 -1.782 1.966; H -1.654 -1.343 3.232"}}, {"species": "Hf(MeCp)2(OMe)", "name": "methoxobis(methylcyclopentadienyl)hafnium", "formula": "C13H17HfO", "spin": "doublet", "⟨S²⟩_in_ωB97M-V": 0.752, "starts_relaxed": {"by the learned potential": 32, "by DFT, until clearly higher": 3}, "in_PBE0-D3(BJ)": {"bonds_to_the_centre": [{"ligand": "MeCp", "count": 1, "binds": "by 5 of its 5 possible donor atoms", "distances_Å": {"Hf–C": [2.462, 2.483, 2.49, 2.498, 2.507]}, "sum_of_those_bonds'_orders": 1.26, "ligand's_intrinsic_charge_e": -0.35}, {"ligand": "MeCp", "count": 1, "binds": "by 5 of its 5 possible donor atoms", "distances_Å": {"Hf–C": [2.449, 2.466, 2.474, 2.486, 2.515]}, "sum_of_those_bonds'_orders": 1.29, "ligand's_intrinsic_charge_e": -0.34}, {"ligand": "OMe", "count": 1, "distances_Å": {"Hf–O": 1.939}, "bond_order": 0.98, "relaxed_force_constant_N_per_m": 304, "ligand's_intrinsic_charge_e": -0.37}], "angles_degrees": {"MeCp–Hf–MeCp": [136], "MeCp–Hf–O": [112]}, "centre's_charge_e": {"intrinsic": 1.05, "Bader": 1.92}, "centre's_intrinsic_spin_population": 0.91, "dipole_moment_D": 0.66, "highest_filled_level_eV": -3.9, "orbital_gap_eV": 2.93, "zero_point_energy_kJ_per_mol": 694.4, "entropy_at_298_K_J_per_mol_K": 557, "strongest_harmonic_infrared_bands_[cm⁻¹,km/mol]": [[784, 107], [1223, 368], [2978, 130], [3034, 59], [3048, 110]], "atoms_Å": "Hf 0.000 0.000 0.000; C 0.790 2.226 -0.814; C 0.950 1.340 -1.893; C 0.229 1.394 -3.197; C 1.912 0.369 -1.505; C 2.379 0.706 -0.210; C 1.658 1.833 0.236; H 0.089 3.047 -0.778; H 0.768 2.022 -3.912; H 0.131 0.400 -3.635; H -0.773 1.805 -3.073; H 2.288 -0.426 -2.132; H 3.133 0.173 0.346; H 1.775 2.335 1.184; C 0.693 -2.220 0.842; C -0.721 -2.285 0.764; C -1.509 -3.190 -0.122; C -1.233 -1.352 1.683; C -0.153 -0.706 2.340; C 1.039 -1.276 1.837; H 1.379 -2.830 0.273; H -1.700 -4.144 0.376; H -2.474 -2.754 -0.382; H -0.974 -3.401 -1.049; H -2.281 -1.133 1.830; H -0.231 0.022 3.132; H 2.040 -1.020 2.146; C -3.072 0.120 -1.052; O -1.721 0.301 -0.842; H -3.594 1.083 -1.092; H -3.253 -0.396 -2.003; H -3.536 -0.476 -0.254"}}, {"species": "Me", "name": "methyl radical", "formula": "CH3", "smiles": "[CH3]", "spin": "doublet", "⟨S²⟩_in_ωB97M-V": 0.753}], "run_times": ["search over shapes, conformers and spins, with the learned potential OrbMol-v2, 3 runs (4 to 36 atoms): 14 to 341 s each on 4 vCPUs (AMD EPYC).", "PBE0-D3(BJ) relaxations and vibrations, in the DFT code, 2 runs (32 to 36 atoms): 785 to 1,375 s each on 16 vCPUs (AMD EPYC).", "single points in four functionals, with PBE0's charges and bond orders, in the DFT code, 2 runs (32 to 36 atoms): 213 to 275 s each on 16 vCPUs (AMD EPYC).", "PBE0-D3(BJ) relaxations and vibrations, in the DFT code (4 atoms): 14 s on 4 vCPUs (Intel Xeon).", "single points in four functionals, with PBE0's charges and bond orders, in the DFT code (4 atoms): 15 s on 4 vCPUs (AMD EPYC).", "PBE0 single points without and with spin–orbit coupling, in the DFT code, 2 runs (32 to 36 atoms): 19 to 169 s each on 16 vCPUs (AMD EPYC).", "PBE0 single points without and with spin–orbit coupling, in the DFT code (4 atoms): 3 s on 4 vCPUs (AMD EPYC).", "PBE0-D3(BJ) single points of the two unrelaxed fragments, in the DFT code (32 atoms): 16 s on 16 vCPUs (AMD EPYC)."]}